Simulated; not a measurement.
{"material": "Fm-3m NiSi₂(111) on P-3m1 Ni₂In₃(0001)", "family": "joints between two conductors", "design": {"substrate": "Ni2In3", "film": "NiSi2", "fit": 1}, "method": "One abrupt interface between two stoichiometric slabs in vacuum, at 0 K, with the film strained to the substrate. Indices are on the axes of each space group's standard setting. Each crystal was relaxed beforehand in r²SCAN+rVV10 in VASP. The learned potential PET-MAD ranked its faces and endings, and with D3 chose the arrangement, and but for magnetic metals and some other magnets set the film's thinning and inner displacements and each slab's far face, which DFT holds as they are. r²SCAN+rVV10 in our DFT code (PAW, 480 eV, dipole correction) relaxed up to 6 Å on each side of the interface, and the same atoms of each slab alone, for up to three pairs of endings. The values are those of the pair with the highest work of separation less the cost of its two cuts, which is the potential's less what the bare slabs gain in DFT.", "check_against_measurements": {"summary": "The works were compared with published values for 30 pairs. The 6 pairs of solid elements, whose values rest on estimated surface energies, were 0.27 J/m² off (root mean square), but the 24 of a metal on a carbide, nitride or boride, mostly measured as liquid drops and then raised by 28% (the median by which the solid metals' calculated surface energies exceed their liquids' measured surface tensions), were 1.3 J/m² too high on average, and their differences hardly beat predicting none (1.15 against 1.26 J/m²). The work functions of 41 faces, nearly all of elements, were 0.31 eV off, and 0.11 eV too low on average. Works between other compounds, and the distance, are unchecked. About a fifth of the library was added after this comparison: most of its magnets, ordered alloys and semimetals, every crystal of over 24 atoms, and those with Pr, Nd or a noble gas.", "properties": {"work of separation": {"bar": "missed, with an error in a change of 1.18 J/m², against a bar of 0.45 and 1.44 for predicting no change", "least_change_taken_as_resolved": "1.45 J/m²"}, "contact potential": {"bar": "missed, with an error in a change of 0.41 eV, against a bar of 0.30 and 0.82 for predicting no change", "least_change_taken_as_resolved": "0.45 eV"}}}, "warnings": ["Nothing tests how far the two crystals would react in time, or whether this interface could be grown. Other faces, endings or oxygen contents can give very different values."], "caution": "Some of these results are doubtful; see the notes after them.", "substrate": {"formula": "Ni2In3", "space_group": "P-3m1", "lattice_lengths_A": [4.377, 4.377, 5.264], "face": "(0001)", "cells_in_the_ending": 1, "outer_planes_before_relaxing": "In, Ni at 1.1 Å, In at 1.9 Å, Ni at 2.6 Å", "on_the_relaxed_bare_face": "each element's outermost atom lies at a depth of 0.0 Å for In and 1.1 Å for Ni", "bare_work_function_eV": 4.35}, "film": {"formula": "NiSi2", "space_group": "Fm-3m", "lattice_lengths_A": [5.375, 5.375, 5.375], "face": "(111)", "cells_in_the_ending": 1, "outer_planes_before_relaxing": "Si, Ni at 0.8 Å, Si at 1.6 Å", "on_the_relaxed_bare_face": "each element's outermost atom lies at a depth of 0.0 Å for Si and 0.7 Å for Ni", "note": "The lattice lengths are the unstrained crystal's, and the bare levels the strained film's.", "bare_work_function_eV": 4.63}, "fit": "4 cells of NiSi₂(111) on 3 of Ni₂In₃(0001), with [1-10] along [1-100], in 49.8 Å² and 93 atoms; the film is strained by −0.3% and −0.3% in the plane and +0.3% along its normal", "values": {"work_of_separation_J_per_m2": 1.93, "shortest_distance_across_A": 2.43, "contact_potential_eV": 0.28}, "standard_errors": {}, "definitions": {"work_of_separation_J_per_m2": "The energy to part the interface into two relaxed slabs, with the film still strained.", "shortest_distance_across_A": "The shortest distance between an atom of the substrate and one of the film.", "contact_potential_eV": "The film's work function less the substrate's, on the bare faces that join."}, "search": ["the learned potential PET-MAD, with D3's dispersion, relaxed 32 placings, and has a work of separation of 2.11 J/m² for this one", "Ni₂In₃ ends, before relaxing and in one cell of its face, in In, Ni at 1.1 Å, In at 1.9 Å, Ni at 2.6 Å", "NiSi₂ ends, before relaxing and in one cell of its face, in Si, Ni at 0.8 Å, Si at 1.6 Å"], "other_endings": [], "bonding": "shortest distance across 2.43 Å (Si–Ni, the film's atom first); contacts within 1.17 times their covalent radii and 0.7 Å of both atoms' shortest: Si–Ni 8.0 per nm² at 2.43–2.52 Å, Ni–Ni 2.0 per nm² at 2.44 Å, Si–In 12.1 per nm² at 2.53–2.94 Å, Ni–In 6.0 per nm² at 2.81–2.82 Å", "structure": {"cell_A": [[0.0, 7.581, 0.0], [-6.566, -3.791, 0.0], [0.0, 0.0, 40.32]], "symbols": "In Ni In Ni In In Ni In Ni In In Ni In Ni In In Ni In Ni In In Ni In Ni In In Ni In Ni In In Ni In Ni In In Ni In Ni In In Ni In Ni In Si Ni Si Si Ni Si Si Ni Si Si Ni Si Si Ni Si Si Ni Si Si Ni Si Si Ni Si Si Ni Si Si Ni Si Si Ni Si Si Ni Si Si Ni Si Si Ni Si Si Ni Si Si Ni Si", "substrate_atoms": 45, "positions_from_the_learned_potential_A": [[-4.37, 2.53, 6.7], [-2.18, 1.26, 7.78], [-4.38, -0.0, 8.49], [-4.38, 2.53, 9.35], [-2.19, 1.26, 10.39], [-4.38, 2.53, 11.94], [-2.19, 1.26, 13.06], [-4.38, -0.0, 13.81], [-4.38, 2.53, 14.55], [-2.19, 1.26, 15.67], [-4.38, 2.53, 17.23], [-2.12, 1.23, 18.3], [-4.36, 0.19, 19.1], [-4.44, 2.55, 21.51], [-1.85, 1.17, 20.89], [-6.56, -1.26, 6.7], [-4.37, 5.05, 7.78], [-6.56, 3.79, 8.49], [-6.57, -1.26, 9.35], [-4.38, 5.05, 10.39], [-0.0, 2.53, 11.94], [-4.38, -2.53, 13.06], [0.0, 0.0, 13.81], [-0.0, 2.53, 14.55], [-4.38, -2.53, 15.67], [-6.56, -1.27, 17.11], [-4.39, -2.45, 18.31], [-6.4, 3.67, 19.13], [-0.01, 2.53, 19.56], [-4.49, -2.16, 20.89], [-2.18, 6.32, 6.7], [-6.56, 1.26, 7.78], [-2.19, 3.79, 8.49], [-2.19, 6.32, 9.35], [-6.57, 1.26, 10.39], [-2.19, 6.32, 11.94], [-6.57, 1.26, 13.06], [-2.19, 3.79, 13.81], [-2.19, 6.32, 14.55], [-6.57, 1.26, 15.67], [-2.18, -1.26, 17.26], [-0.06, 5.01, 18.3], [-2.36, 3.72, 19.08], [-2.21, -1.26, 20.01], [-0.29, 4.8, 20.88], [-3.32, 0.64, 33.62], [-4.41, -1.26, 32.86], [-2.22, -1.26, 32.13], [-4.41, -1.26, 30.57], [-2.22, -1.26, 29.77], [-3.32, 0.63, 29.01], [-2.22, -1.26, 27.48], [-3.31, 0.61, 26.72], [-4.41, -1.26, 25.87], [-3.28, 0.6, 24.37], [-4.38, -1.27, 23.54], [-2.22, -1.26, 22.49], [-3.32, 4.43, 33.62], [-4.41, 2.53, 32.86], [-2.22, 2.53, 32.13], [-4.41, 2.53, 30.57], [-2.22, 2.53, 29.77], [-3.32, 4.42, 29.01], [-2.21, 2.53, 27.45], [-3.31, 4.45, 26.72], [-4.41, 2.53, 26.08], [-3.31, 4.48, 24.38], [-4.42, 2.53, 23.92], [-2.42, 2.65, 22.87], [-0.03, 2.53, 33.62], [-1.13, 0.63, 32.86], [-5.51, -3.16, 32.13], [-1.13, 0.64, 30.57], [-5.51, -3.16, 29.77], [-0.03, 2.53, 29.01], [-5.51, -3.14, 27.45], [-0.04, 2.53, 26.65], [-1.13, 0.63, 25.87], [-0.04, 2.53, 24.25], [-1.16, 0.63, 23.54], [-5.52, 4.22, 22.88], [-0.03, 6.32, 33.62], [-1.13, 4.42, 32.86], [-5.51, 0.63, 32.13], [-1.13, 4.43, 30.57], [-5.51, 0.63, 29.77], [-0.03, 6.32, 29.01], [-5.51, 0.63, 27.45], [-0.06, 6.32, 26.72], [-1.13, 4.43, 25.87], [-0.09, 6.31, 24.37], [-1.13, 4.46, 23.55], [-5.32, 0.74, 22.88]], "relaxed_positions_A": [[-4.37, 2.53, 6.7], [-2.18, 1.26, 7.78], [-4.38, -0.0, 8.49], [-4.38, 2.53, 9.35], [-2.19, 1.26, 10.39], [-4.38, 2.53, 11.94], [-2.19, 1.26, 13.06], [-4.38, 0.0, 13.81], [-4.38, 2.53, 14.55], [-2.19, 1.26, 15.67], [-4.39, 2.53, 17.26], [-2.12, 1.23, 18.31], [-4.37, 0.19, 19.13], [-4.42, 2.54, 21.53], [-1.9, 1.18, 20.9], [-6.56, -1.26, 6.7], [-4.37, 5.05, 7.78], [-6.56, 3.79, 8.49], [-6.57, -1.26, 9.35], [-4.38, 5.05, 10.39], [0.0, 2.53, 11.94], [-4.38, -2.53, 13.06], [0.0, 0.0, 13.81], [0.0, 2.53, 14.55], [-4.38, -2.53, 15.67], [-6.57, -1.26, 17.14], [-4.39, -2.44, 18.31], [-6.41, 3.68, 19.15], [-0.01, 2.53, 19.59], [-4.46, -2.21, 20.9], [-2.18, 6.32, 6.7], [-6.56, 1.26, 7.78], [-2.19, 3.79, 8.49], [-2.19, 6.32, 9.35], [-6.57, 1.26, 10.39], [-2.19, 6.32, 11.94], [-6.57, 1.26, 13.06], [-2.19, 3.79, 13.81], [-2.19, 6.32, 14.55], [-6.57, 1.26, 15.67], [-2.19, -1.26, 17.26], [-0.08, 5.01, 18.31], [-2.37, 3.72, 19.12], [-2.2, -1.26, 19.99], [-0.25, 4.83, 20.9], [-3.32, 0.63, 33.67], [-4.41, -1.27, 32.91], [-2.22, -1.26, 32.18], [-4.41, -1.26, 30.62], [-2.23, -1.26, 29.82], [-3.32, 0.63, 29.07], [-2.22, -1.26, 27.54], [-3.3, 0.61, 26.76], [-4.41, -1.26, 25.87], [-3.27, 0.59, 24.4], [-4.38, -1.28, 23.56], [-2.21, -1.26, 22.51], [-3.32, 4.42, 33.67], [-4.41, 2.53, 32.91], [-2.22, 2.53, 32.18], [-4.41, 2.53, 30.62], [-2.23, 2.53, 29.82], [-3.32, 4.42, 29.07], [-2.21, 2.53, 27.49], [-3.3, 4.45, 26.76], [-4.41, 2.53, 26.12], [-3.29, 4.49, 24.4], [-4.41, 2.53, 23.97], [-2.41, 2.65, 22.9], [-0.04, 2.53, 33.67], [-1.13, 0.63, 32.91], [-5.51, -3.16, 32.18], [-1.13, 0.63, 30.62], [-5.51, -3.16, 29.82], [-0.04, 2.53, 29.07], [-5.51, -3.14, 27.49], [-0.03, 2.53, 26.68], [-1.13, 0.63, 25.88], [-0.03, 2.53, 24.25], [-1.16, 0.63, 23.56], [-5.52, 4.21, 22.9], [-0.04, 6.32, 33.67], [-1.13, 4.42, 32.91], [-5.51, 0.63, 32.18], [-1.13, 4.42, 30.62], [-5.51, 0.63, 29.82], [-0.04, 6.32, 29.07], [-5.51, 0.62, 27.49], [-0.07, 6.32, 26.76], [-1.13, 4.43, 25.88], [-0.09, 6.31, 24.4], [-1.12, 4.46, 23.56], [-5.31, 0.73, 22.91]], "largest_force_eV_per_A": 0.012}, "notes_on_the_results": {"warnings": ["The joined cell has rearranged, moving an atom of Ni in Ni₂In₃ by 1.7 Å, and another search could end elsewhere."]}, "run_times": ["structure search with the learned potential PET-MAD and D3 (93 atoms): 132 s on 16 vCPUs (AMD EPYC).", "r²SCAN+rVV10 relaxation of a slab in our DFT code, 3 runs (45 to 93 atoms): 40 to 307 s each on 16 vCPUs (AMD EPYC).", "r²SCAN+rVV10 single point of a slab in our DFT code, 3 runs (45 to 93 atoms): 30 to 291 s each on 16 vCPUs (AMD EPYC)."]}